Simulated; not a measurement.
{"formula": "HfZrAu6", "space_group": "C2/m", "property": "Bader charges", "method": {"name": "r²SCAN, with Bader's analysis of the density", "program": "our DFT code", "known_error": "In our tests on over 100 crystals, our DFT code's and VASP's mean charges of an element differed by 0.01 e in the median, and by about 0.3 e at most, in perchlorates, where our DFT code's match a calculation with all the electrons."}, "notes": ["Sites are numbered by element in the order of the structure's list, and are given only where an element's atoms differ by 0.05 e or more.", "A Bader charge is not an oxidation state: in a salt it's usually smaller, and in an alloy it also counts how the atoms share the space.", "Our own script averages the atoms' charges, and gives any maximum of the density on a bond between two like atoms of a non-metal or metalloid to those atoms.", "Electrons between the atoms, as in an electride, count as an atom's unless the density has a maximum there.", "The values leave out spin–orbit coupling."], "values": {"mean_charges_e": {"Hf": 1.95, "Zr": 1.87, "Au": -0.64}, "charges_of_unlike_sites_e": {"Au1": -0.7, "Au2": -0.7, "Au3": -0.51}, "mean_basin_volumes_Å3": {"Hf": 12.9, "Zr": 13.1, "Au": 19.9}}, "structure": {"cell": {"a": 8.825, "b": 4.354, "c": 8.705, "beta": 119.55}, "sites": [["Hf", "2a", 0, 0, 0], ["Zr", "2c", 0, 0, 0.5], ["Au", "4i", 0.2495, 0, 0.3721], ["Au", "4i", 0.2505, 0, 0.8777], ["Au", "4i", 0.4976, 0, 0.7494]], "relaxed_in": "r²SCAN", "starting_structure": "a calculated one from the Alexandria database"}, "ground_state": {"method": "r²SCAN", "program": "our DFT code", "energy_above_hull_meV_per_atom": 57, "magnetic_order": "none"}, "run_times": {"this_property": ["Our DFT code, r²SCAN single point with Bader charges (8 atoms, 576 k-points): 21 s on 16 vCPUs (Intel Xeon)."]}}